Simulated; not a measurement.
{"formula": "Rb3Cd2Br3Cl4", "space_group": "Immm", "property": "effective masses", "method": {"name": "r²SCAN+rVV10 without spin–orbit coupling or phonons, as the bare bands' conductivity masses, averaged over each edge's carriers at 300 K", "program": "The DFT code and BoltzTraP2 26.3.1", "known_error": "In our tests against HSE06 with spin–orbit coupling, r²SCAN's mean masses were 8% off for the electrons of 12 semiconductors and 13% off for the holes of nine, which were mostly too light."}, "notes": ["A carrier's mass is the harmonic mean over directions.", "The distance to the next band is the least at one k-point, among the states within 0.1 eV of the edge.", "Values are capped at 50 mₑ. A heavier mass is only rough, and the interpolation's noise can make it far too light.", "Coordinates of k are in the reciprocal axes of the conventional cell.", "The remaining notes are on the crystal's structure and ground state.", "The gap of a halide in r²SCAN+rVV10 is typically 25 to 35% too narrow, by our tests."], "caution": "Some of these results are doubtful; see the notes after them.", "structure": {"cell": {"a": 5.195, "b": 5.431, "c": 26.926}, "sites": [["Rb", "2a", 0, 0, 0], ["Rb", "4i", 0, 0, 0.1821], ["Cd", "4i", 0, 0, 0.396], ["Br", "2c", 0.5, 0.5, 0], ["Br", "4j", 0.5, 0, 0.0958], ["Cl", "4i", 0, 0, 0.3011], ["Cl", "4j", 0.5, 0, 0.3998]], "relaxed_in": "r²SCAN+rVV10", "starting_structure": "a calculated one from the Alexandria database"}, "values": {"electron_mass_mₑ": 0.45, "electron_masses_by_direction_mₑ": {"along b": 0.29, "along a": 0.35, "along c": 2.4}, "electron_density_of_states_mass_mₑ": 0.54, "effective_density_of_conduction_states_at_300_K_per_cm3": 1e+19, "conduction_bottom_at": "Γ", "distance_to_the_next_conduction_band_eV": 1.33, "hole_mass_mₑ": 2.0, "hole_masses_by_direction_mₑ": {"along b": 0.68, "along a": 22, "along c": "over 50"}, "hole_density_of_states_mass_mₑ": 7.3, "effective_density_of_valence_states_at_300_K_per_cm3": 4.9e+20, "valence_top_at": "zone-boundary point k = (0, 0.5, 0.5)", "distance_to_the_next_valence_band_eV": 0.0}, "ground_state": {"method": "r²SCAN+rVV10", "program": "dft", "energy_above_hull_meV_per_atom": 35, "magnetic_order": "none"}, "notes_on_the_results": {"notes": ["Holes, whose edge lies at the zone-boundary point k = (0, 0.5, 0.5): 0.68 mₑ along b, 21.8 along a and 96 along c, with a harmonic mean of 1.97. Their density-of-states mass, with all bands and valleys, is 7.27 mₑ. At the edge's own wavevector, the next band lies 0.09 eV lower. Among the states within 0.1 eV of the edge, that vertical distance falls to zero.", "The interpolation failed our checks on a uniform k-mesh of 128 points, so these masses are from one of 432, with any finer points near the band edges.", "A check of the slopes at some points suggests that the interpolation makes the holes about 11% too heavy."]}, "run_times": {"this_property": ["r²SCAN+rVV10 single point with band energies, 12 runs (12 atoms, 25 k-points): from 10 s (bands at 33 k-points) to 32 s (bands at 186 k-points) on 16 vCPUs, summing to 4.4 min.", "r²SCAN+rVV10 single point with band energies, 2 runs (12 atoms, 25 k-points, bands at 1 k-point): 10 to 13 s each on 4 vCPUs (Intel Xeon).", "BoltzTraP2, band interpolation and Boltzmann transport (12 atoms, 8 bands, 690 irreducible k-points): 10 s on 4 vCPUs (AMD EPYC).", "BoltzTraP2, band interpolation and Boltzmann transport (12 atoms, 8 bands, 2,015 irreducible k-points): 1.8 min on 32 vCPUs (AMD EPYC).", "Together these used 2.1 vCPU-hours."]}}